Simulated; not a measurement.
{"formula": "La5YN5", "space_group": "C2/m", "property": "Bader charges", "method": {"name": "r²SCAN, with Bader's analysis of the density", "program": "our DFT code", "known_error": "In our tests on over 100 crystals, our DFT code's and VASP's mean charges of an element differed by 0.01 e in the median, and by about 0.3 e at most, in perchlorates, where our DFT code's match a calculation with all the electrons."}, "notes": ["Sites are numbered by element in the order of the structure's list, and are given only where an element's atoms differ by 0.05 e or more.", "A Bader charge is not an oxidation state: in a salt it's usually smaller, and in an alloy it also counts how the atoms share the space.", "Our own script averages the atoms' charges, and gives any maximum of the density on a bond between two like atoms of a non-metal or metalloid to those atoms.", "Electrons between the atoms, as in an electride, count as an atom's unless the density has a maximum there."], "structure": {"cell": {"a": 11.618, "b": 5.246, "c": 7.368, "beta": 108.61}, "sites": [["La", "2a", 0, 0, 0], ["La", "4i", 0.33, 0, 0.1769], ["La", "4i", 0.3296, 0, 0.6569], ["Y", "2c", 0, 0, 0.5], ["N", "2d", 0, 0.5, 0.5], ["N", "4i", 0.1574, 0, 0.8207], ["N", "4i", 0.1661, 0, 0.3401]], "relaxed_in": "r²SCAN", "starting_structure": "a calculated one from the Alexandria database"}, "values": {"mean_charges_e": {"La": 1.47, "Y": 1.93, "N": -1.86}, "charges_of_unlike_sites_e": {"La1": 0.99, "La2": 1.6, "La3": 1.59}, "mean_basin_volumes_Å3": {"La": 22.9, "Y": 14.4, "N": 16.7}}, "ground_state": {"method": "r²SCAN", "program": "our DFT code", "energy_above_hull_meV_per_atom": 62, "magnetic_order": "none"}, "run_times": {"this_property": ["Our DFT code, r²SCAN single point with Bader charges (11 atoms, 480 k-points): 19 s on 16 vCPUs (AMD EPYC)."]}}